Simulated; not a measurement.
{"formula": "Zr2Ni9Sb", "space_group": "P4/mmm", "property": "optical response and colour of a metal", "method": {"name": "r²SCAN", "program": "dft", "known_error": "In our tests on 21 metals, its reflectance near 633 nm missed the measured one by 4 percentage points in the median, but by 19 to 28 in copper, TiN and AuAl₂, and in an earlier test by 38 in VN."}, "notes": ["The spectrum is that of independent particles, without local fields or spin–orbit coupling. The free electrons' damping isn't calculated, but taken as 0.1 eV. The transitions between bands are smeared by 0.1 eV, and their lifetimes, which would smooth peaks and dips, are left out.", "A reflectance is a flat surface's at normal incidence, and the colour is that of its mirror reflection in daylight. They and ε are means over polarisations. The film is free-standing and has that mean ε, and the sunlight is AM1.5G. The sphere is far smaller than the wavelength, and a value for a range is a mean over photon energy. The dip is the lowest clear local minimum from 390 to 750 nm, and its place is only rough.", "The lowest plasmon is taken as the first energy at which ε₁ rises through zero with an ε₂ under 2, or under 5 if that zero is sharp. The strongest peak of energy loss can lie far higher. Over 8 eV ε₁ often grazes zero, so the plasmon can be many eV wide, and another zero could have counted. Its energy hasn't been tested against measurement."], "values": {"unscreened_plasma_energy_of_free_electrons_eV": 1.95, "least_unscreened_plasma_energy_over_polarisations_eV": 1.24, "polarisation_of_plasmon_and_onset": "across c", "lowest_plasmon_eV": 15.83, "interband_onset_eV": null, "reflectance_percent": {"450 nm": 56, "550 nm": 57, "633 nm": 62, "650 nm": 62}, "permittivity_at_633_nm": {"ε1": -1.2, "ε2": 32}, "dip_in_reflectance": {"wavelength_nm": 520, "reflectance_percent": 53}, "interband_ε2": {"0.5 eV": 17, "0.75 eV": 48, "1 eV": 42, "1.25 eV": 39, "1.5 eV": 54, "2 eV": 31, "3 eV": 21, "5 eV": 7.0}, "plasmonic_quality_−ε1/ε2_at_633_nm": 0.04, "colour_CIELAB": {"L*": 81, "a*": 5, "b*": 2, "C*": 5}, "sunlight_absorbed_by_an_opaque_piece_percent": 40, "daylight_through_a_10_nm_film_percent": 18, "width_of_hyperbolic_range_eV": 0.0, "absorption_of_a_small_sphere_in_water_um2_per_um3": {"400 to 700 nm": 11, "700 to 1350 nm": 2.5}, "mean_interband_ε2_from_800_to_2500_nm": 41}, "structure": {"cell": {"a": 3.714, "c": 11.082}, "sites": [["Zr", "2g", 0, 0, 0.3328], ["Ni", "1c", 0.5, 0.5, 0], ["Ni", "2e", 0, 0.5, 0.5], ["Ni", "2h", 0.5, 0.5, 0.3319], ["Ni", "4i", 0, 0.5, 0.1655], ["Sb", "1a", 0, 0, 0]], "relaxed_in": "r²SCAN", "starting_structure": "a guess, made by putting other elements into a known structure and scaling its cell"}, "ground_state": {"method": "r²SCAN", "program": "dft", "energy_above_hull_meV_per_atom": 52, "magnetic_order": "none"}, "notes_on_the_results": {"notes": ["The free electrons' plasma energy is 1.95 eV (2.2 across c and 1.2 along c). The plasmon is given for light polarised across c, where the crystal conducts best. That polarisation's ε₁ first rises through zero at 0.26 eV, but with an ε₂ of 43 that is too damped to count as a plasmon. The lowest zero that is sharp, or has little loss, is the plasmon at 15.83 eV.", "Up to 8 eV, the mean ε₂ of the transitions between bands has local peaks of 45 at 0.8 eV and 54 at 1.5 eV. For light polarised across c, the ε₂ of the transitions between bands is already over 1 at 0.3 eV, the lowest energy that is looked at, so no onset is given. A clear window, in which it stays under 1 just above the plasmon, is looked for only where the plasmon lies under 5 eV.", "At 633 nm, by axis, ε is 1.6 + 32i across c and −6.8 + 31i along c. Depending on the polarisation, it reflects 60% across c and 64% along c, a contrast of 4 points.", "The absorption of a small sphere of it in water has no strong, clear peak between 0.5 and 5 eV, but rises to 77 μm² per μm³ by 5 eV. The sphere's plasmon needs ε₁ near −3.5 and a small ε₂.", "From 1.63 eV to 2.02 eV, ε₁ is negative for one polarisation and positive for another, and that is the widest of several such stretches. But to count as hyperbolic it has to be larger in size than ε₂ in both, and no such range is 0.05 eV wide. Within that stretch it comes nearest at 1.69 eV, where ε is 3.0 + 41i across c and −3.1 + 47i along c."]}, "run_times": {"this_property": ["r²SCAN single point with independent-particle optics (12 atoms, 384 k-points, 192-point k-mesh for the optics, 206 bands, k·p interpolation between the k-points): 3.8 min on 4 vCPUs (Intel Xeon)."]}}